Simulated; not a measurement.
{"formula": "GdRh2Si2", "space_group": "I4/mmm", "property": "magnetic ground state among collinear orders", "method": {"name": "r²SCAN", "program": "dft", "known_error": "On compounds whose moments are Gd's in our tests, it told rightly whether a magnet has a net moment or is an antiferromagnet in 74 of 88, and gave a net moment to 14 of the 68 antiferromagnets. Its competing phases and elements may have used one too. Put on one zero, their energies agreed within 0.13 meV per atom in nine of ten, but about one magnetic run in fifty ended in another state."}, "notes": ["The moments are spins alone, and a site's is that within a sphere whose radius is about 0.4 of its atom's shortest bond.", "r²SCAN can choose the wrong magnetic order in a metal."], "caution": "Some of these results are doubtful; see the notes after them.", "values": {"magnetic_order": "antiferromagnetic", "kind_of_order_is_decided_in_this_method": true, "net_moment_μB_per_formula_unit": 0.0, "site_moments_μB": {"Gd": [7.14, -7.14]}, "list_of_orders": [{"order": "the ground state's order (spins opposed in none of the Gd–Gd pairs at 4.05 Å, none at 5.73 Å and all at 5.77 Å)", "energy_meV_per_magnetic_atom": -33}, {"order": "spins opposed in all of the Gd–Gd pairs at 4.05 Å, none at 5.73 Å and half at 5.77 Å", "energy_meV_per_magnetic_atom": -19.3}, {"order": "parallel spins", "energy_meV_per_magnetic_atom": 0}, {"order": "spins opposed in half of the Gd–Gd pairs at 4.05 Å, all at 5.73 Å and half at 5.77 Å", "energy_meV_per_magnetic_atom": 4.0}]}, "structure": {"cell": {"a": 4.049, "c": 10.022}, "sites": [["Gd", "2a", 0, 0, 0], ["Rh", "4d", 0, 0.5, 0.25], ["Si", "4e", 0, 0, 0.3765]], "relaxed_in": "r²SCAN", "starting_structure": "a calculated one from the Materials Project"}, "measured": ["The measured magnetic order of its Gd atoms is antiferromagnetic, in ferromagnetic planes stacked antiferromagnetically along c, by resonant x-ray scattering, on a single crystal, at low temperature (Kliemt et al., arXiv:1703.04114, 2017).", "A real order can be non-collinear, or repeat over a longer distance than any of the few arrangements that are calculated."], "ground_state": {"method": "r²SCAN", "program": "dft", "energy_above_hull_meV_per_atom": 0}, "notes_on_the_results": {"notes": ["By their coarse meshes of k-points, the list's energies can be several meV off.", "Spins are parallel out to 5.73 Å, and opposed in all of the Gd–Gd pairs at 5.77 Å and in none at 8.10 Å. The spins form alternating (001) layers, 5.0 Å apart.", "This is the lowest state found from four collinear starts. The list's distances and energies, per Gd, are from rougher runs with fewer k-points, on the structure relaxed from parallel spins. With the two compared states relaxed and with the full k-points, this state lies 34 meV per Gd below parallel spins."]}}